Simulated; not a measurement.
{"material": "monolayer GeSe on Re(10-10)", "family": "contacts to monolayer semiconductors", "design": {"channel": "GeSe", "contact": "Re", "face": "(10-10)"}, "system": "monolayer GeSe on Re(10-10)", "channel": "GeSe", "contact": "Re", "contact_structure": "hcp", "contact_face": "(10-10)", "method": "One unstrained sheet on a slab of the contact, relaxed in r²SCAN+rVV10 by our DFT code, with 0.1 eV of Gaussian smearing, from a structure that the learned potential PET-MAD had chosen and relaxed. The free sheet's HSE06 band edges, with spin–orbit shifts from r²SCAN in VASP, are placed by the electrostatic potential at the sheet's innermost atoms. The values are the cells' weighted mean.", "check_against_measurements": {"summary": "Against published spectra of 18 monolayers on clean conductors (such as those of Bruix et al.), hole barriers were 0.20 eV off (root mean square, and 0.64 at worst), and the change from one channel to another 0.13 eV off, while three monolayer transistors' electron barriers (Xing et al. and Liu et al.) were 0.16 to 0.63 eV under the calculated ones. The change from one contact to another is much less sure: in those spectra it was 0.23 eV off, no better than predicting no change (0.20), and in devices, mostly of thicker flakes that were calculated as one sheet, it was 0.34 eV off against 0.42, a gain that rests on one laboratory's series, with only 5 of 14 large calculated changes measured at half their size or more. One more measured contact gave no result, as its relaxation didn't settle. A later comparison, with one spectrum each of MoSSe, WSSe, PtTe₂, phosphorene, arsenene and PbI₂ (such as that of Sakano et al.), was worse: their hole barriers were 0.38 eV off (0.73 for phosphorene), and a change of channel 0.41 eV, against 0.73 for predicting none. Beyond those, only the dichalcogenides of Mo and W, PtSe₂, InSe and GaSe were compared. The other properties, the metallic compounds and most of the other contacts weren't.", "properties": {"electron barrier": {"bar": "missed, with an error of 0.23 eV in a change of contact in spectra, against 0.20 for predicting no change, though it met the bar in devices and, over all the spectra, for a change of channel", "least_change_taken_as_resolved": "0.45 eV"}, "hole barrier": {"bar": "missed, with an error of 0.23 eV in a change of contact in spectra, against 0.20 for predicting no change, though it met the bar in devices and, over all the spectra, for a change of channel", "least_change_taken_as_resolved": "0.45 eV"}}, "failed": {"a barrier's change between two contacts, against spectra": "an error in a change of 0.23 eV, against a bar of 0.40 and 0.20 for predicting no change, though it beat that against devices"}}, "limits": "This is an ideal, clean and static contact to an undoped sheet, unlike a metal that is evaporated straight onto one. The free sheet's edges are moved rigidly, which leaves out the contact's screening of the gap and the mixing of their states. Barriers read from transistors can be far lower. Only pure Fe, Co and Ni have spin, and no charge density wave is looked for, though a contact's free top layer can relax into one. The sheet can shift one thin slab's work function by up to about 0.3 eV.", "caution": "Some of these results are doubtful; see the notes after them.", "definitions": "The electron barrier is the sheet's conduction edge less the Fermi level, and the hole barrier the Fermi level less its valence edge. The spacing is between the two facing planes of atoms. The work of separation parts the two without letting either relax.", "free_sheet": {"structure": "puckered", "lattice_A": [3.768, 4.628], "ionisation_energy_eV": 5.114, "electron_affinity_eV": 3.244}, "values": {"electron_barrier_eV": 0.687, "hole_barrier_eV": 1.184, "work_function_of_slab_underside_eV": 4.814, "vacuum_level_change_on_adding_sheet_eV": -0.519, "rigid_work_of_separation_J_per_m2": 3.979, "spacing_between_outer_planes_A": 1.833}, "cells": [{"contact_thickness": "8 planes", "contact_strains": [0.0126, -0.016], "area_A2": 122.07, "weight": 0.5, "values": {"electron_barrier_eV": 0.571, "hole_barrier_eV": 1.299, "work_function_of_slab_underside_eV": 4.825, "vacuum_level_change_on_adding_sheet_eV": -0.646, "rigid_work_of_separation_J_per_m2": 3.866, "spacing_between_outer_planes_A": 1.785}, "largest_force_eV_per_A": 0.016, "structure_from_learned_potential": {"cell_A": [[-7.537, 4.628, 0.0], [-3.768, -13.884, 0.0], [0.0, 0.0, 26.699]], "symbols": ["Ge", "Ge", "Se", "Se", "Ge", "Ge", "Se", "Se", "Ge", "Ge", "Se", "Se", "Ge", "Ge", "Se", "Se", "Ge", "Ge", "Se", "Se", "Ge", "Ge", "Se", "Se", "Ge", "Ge", "Se", "Se", "Re", "Re", "Re", "Re", "Re", "Re", "Re", "Re", "Re", "Re", "Re", "Re", "Re", "Re", "Re", "Re", "Re", "Re", "Re", "Re", "Re", "Re", "Re", "Re", "Re", "Re", "Re", "Re", "Re", "Re", "Re", "Re", "Re", "Re", "Re", "Re", "Re", "Re", "Re", "Re", "Re", "Re", "Re", "Re", "Re", "Re", "Re", "Re", "Re", "Re", "Re", "Re", "Re", "Re", "Re", "Re", "Re", "Re", "Re", "Re", "Re", "Re", "Re", "Re", "Re", "Re", "Re", "Re", "Re", "Re", "Re", "Re", "Re", "Re", "Re", "Re", "Re", "Re", "Re", "Re"], "positions_A": [[-10.792, -12.576, 16.242], [-9.161, -11.543, 19.637], [-11.136, -12.886, 18.86], [-8.774, -10.7, 17.305], [-10.069, -8.74, 16.799], [-9.021, -6.042, 19.361], [-10.83, -7.946, 19.087], [-9.838, -5.61, 16.888], [-10.269, -3.301, 16.288], [-9.655, -2.478, 18.635], [-11.428, -4.079, 19.699], [-8.607, -1.036, 16.199], [-7.355, -13.313, 16.642], [-5.178, -10.862, 19.073], [-7.507, -13.346, 19.122], [-5.481, -10.89, 16.409], [-7.6, -7.976, 16.221], [-5.23, -6.577, 19.45], [-7.272, -7.72, 18.733], [-4.789, -5.646, 16.918], [-6.827, -4.304, 16.64], [-5.254, -1.58, 19.35], [-7.435, -3.725, 18.926], [-5.251, -1.739, 16.667], [-3.112, -3.012, 16.565], [-1.244, -1.685, 19.454], [-3.236, -3.15, 19.056], [-1.426, -0.606, 16.802], [-3.739, 2.377, 14.987], [-0.049, 0.012, 14.743], [-5.298, 0.03, 14.895], [-1.417, -2.268, 14.931], [-6.79, -2.339, 14.83], [-3.02, -4.684, 14.802], [-8.417, -4.656, 14.877], [-4.533, -6.988, 14.804], [-9.665, -7.028, 14.895], [-6.057, -9.19, 14.766], [-4.867, -11.568, 14.054], [-8.66, -9.283, 13.973], [-2.664, 0.034, 13.991], [-6.353, 2.355, 13.964], [-4.147, -2.313, 14.006], [-7.942, 0.011, 13.975], [-5.65, -4.618, 13.988], [-1.848, -6.965, 14.005], [-7.142, -6.873, 13.975], [-3.419, -9.286, 13.967], [-6.783, -10.413, 12.464], [-10.551, -8.099, 12.464], [-4.522, 1.157, 12.464], [-0.754, -1.157, 12.464], [-6.029, -1.157, 12.464], [-2.261, -3.471, 12.464], [-7.537, -3.471, 12.464], [-3.768, -5.785, 12.464], [-9.044, -5.785, 12.464], [-5.276, -8.099, 12.464], [-4.145, -10.413, 11.674], [-7.913, -8.099, 11.674], [-1.884, 1.157, 11.674], [-5.652, 3.471, 11.674], [-3.392, -1.157, 11.674], [-7.16, 1.157, 11.674], [-4.899, -3.471, 11.674], [-8.667, -1.157, 11.674], [-6.406, -5.785, 11.674], [-2.638, -8.099, 11.674], [-6.029, -9.256, 10.041], [-9.798, -6.942, 10.041], [-3.768, 2.314, 10.041], [0.0, 0.0, 10.041], [-5.276, 0.0, 10.041], [-1.507, -2.314, 10.041], [-6.783, -2.314, 10.041], [-3.015, -4.628, 10.041], [-8.29, -4.628, 10.041], [-4.522, -6.942, 10.041], [-3.392, -9.256, 9.227], [-7.16, -6.942, 9.227], [-4.899, -11.57, 9.227], [-8.667, -9.256, 9.227], [-2.638, 0.0, 9.227], [-6.406, 2.314, 9.227], [-4.145, -2.314, 9.227], [-7.913, 0.0, 9.227], [-5.652, -4.628, 9.227], [-1.884, -6.942, 9.227], [-5.276, -8.099, 7.646], [-9.044, -5.785, 7.646], [-6.783, -10.413, 7.646], [-10.551, -8.099, 7.646], [-4.522, 1.157, 7.646], [-0.754, -1.157, 7.646], [-6.029, -1.157, 7.646], [-2.261, -3.471, 7.646], [-7.537, -3.471, 7.646], [-3.768, -5.785, 7.646], [-2.638, -8.099, 7.0], [-6.406, -5.785, 7.0], [-4.145, -10.413, 7.0], [-7.913, -8.099, 7.0], [-1.884, 1.157, 7.0], [-5.652, 3.471, 7.0], [-3.392, -1.157, 7.0], [-7.16, 1.157, 7.0], [-4.899, -3.471, 7.0], [-8.667, -1.157, 7.0]]}, "structure_after_dft": {"cell_A": [[-7.537, 4.628, 0.0], [-3.768, -13.884, 0.0], [0.0, 0.0, 26.699]], "symbols": ["Ge", "Ge", "Se", "Se", "Ge", "Ge", "Se", "Se", "Ge", "Ge", "Se", "Se", "Ge", "Ge", "Se", "Se", "Ge", "Ge", "Se", "Se", "Ge", "Ge", "Se", "Se", "Ge", "Ge", "Se", "Se", "Re", "Re", "Re", "Re", "Re", "Re", "Re", "Re", "Re", "Re", "Re", "Re", "Re", "Re", "Re", "Re", "Re", "Re", "Re", "Re", "Re", "Re", "Re", "Re", "Re", "Re", "Re", "Re", "Re", "Re", "Re", "Re", "Re", "Re", "Re", "Re", "Re", "Re", "Re", "Re", "Re", "Re", "Re", "Re", "Re", "Re", "Re", "Re", "Re", "Re", "Re", "Re", "Re", "Re", "Re", "Re", "Re", "Re", "Re", "Re", "Re", "Re", "Re", "Re", "Re", "Re", "Re", "Re", "Re", "Re", "Re", "Re", "Re", "Re", "Re", "Re", "Re", "Re", "Re", "Re"], "positions_A": [[-10.898, -12.641, 16.229], [-9.17, -11.347, 19.624], [-11.142, -12.661, 18.802], [-8.428, -10.462, 17.42], [-10.054, -8.77, 16.791], [-8.958, -5.874, 19.375], [-10.817, -7.919, 19.043], [-9.814, -5.562, 16.841], [-10.328, -3.263, 16.365], [-9.637, -2.36, 18.678], [-11.452, -3.996, 19.642], [-8.551, -1.026, 16.25], [-7.418, -13.258, 16.668], [-5.178, -10.873, 19.011], [-7.525, -13.226, 19.195], [-5.45, -10.91, 16.349], [-7.539, -7.895, 16.21], [-5.097, -6.434, 19.429], [-7.206, -7.512, 18.711], [-4.703, -5.528, 16.812], [-6.825, -4.228, 16.64], [-5.229, -1.416, 19.488], [-7.481, -3.631, 18.957], [-5.263, -1.706, 16.732], [-3.155, -2.999, 16.631], [-1.286, -1.456, 19.413], [-3.272, -2.995, 19.206], [-1.518, -0.584, 16.738], [-3.752, 2.364, 14.935], [-0.051, 0.014, 14.747], [-5.311, 0.024, 14.886], [-1.478, -2.303, 14.902], [-6.78, -2.328, 14.833], [-3.012, -4.662, 14.828], [-8.397, -4.611, 14.849], [-4.496, -6.967, 14.764], [-9.675, -7.049, 14.87], [-6.084, -9.202, 14.737], [-4.867, -11.584, 14.012], [-8.655, -9.289, 13.964], [-2.689, 0.018, 13.994], [-6.362, 2.351, 13.995], [-4.137, -2.32, 13.983], [-7.951, -0.01, 13.988], [-5.652, -4.609, 13.986], [-1.866, -6.971, 13.991], [-7.123, -6.853, 13.933], [-3.413, -9.281, 13.974], [-6.783, -10.413, 12.464], [-10.551, -8.099, 12.464], [-4.522, 1.157, 12.464], [-0.754, -1.157, 12.464], [-6.029, -1.157, 12.464], [-2.261, -3.471, 12.464], [-7.537, -3.471, 12.464], [-3.768, -5.785, 12.464], [-9.044, -5.785, 12.464], [-5.276, -8.099, 12.464], [-4.145, -10.413, 11.658], [-7.913, -8.099, 11.658], [-1.884, 1.157, 11.658], [-5.652, 3.471, 11.658], [-3.392, -1.157, 11.658], [-7.16, 1.157, 11.658], [-4.899, -3.471, 11.658], [-8.667, -1.157, 11.658], [-6.406, -5.785, 11.658], [-2.638, -8.099, 11.658], [-6.029, -9.256, 10.043], [-9.798, -6.942, 10.043], [-3.768, 2.314, 10.043], [0.0, 0.0, 10.043], [-5.276, 0.0, 10.043], [-1.507, -2.314, 10.043], [-6.783, -2.314, 10.043], [-3.015, -4.628, 10.043], [-8.29, -4.628, 10.043], [-4.522, -6.942, 10.043], [-3.392, -9.256, 9.261], [-7.16, -6.942, 9.261], [-4.899, -11.57, 9.261], [-8.667, -9.256, 9.261], [-2.638, 0.0, 9.261], [-6.406, 2.314, 9.261], [-4.145, -2.314, 9.261], [-7.913, 0.0, 9.261], [-5.652, -4.628, 9.261], [-1.884, -6.942, 9.261], [-5.276, -8.099, 7.666], [-9.044, -5.785, 7.666], [-6.783, -10.413, 7.666], [-10.551, -8.099, 7.666], [-4.522, 1.157, 7.666], [-0.754, -1.157, 7.666], [-6.029, -1.157, 7.666], [-2.261, -3.471, 7.666], [-7.537, -3.471, 7.666], [-3.768, -5.785, 7.666], [-2.638, -8.099, 6.998], [-6.406, -5.785, 6.998], [-4.145, -10.413, 6.998], [-7.913, -8.099, 6.998], [-1.884, 1.157, 6.998], [-5.652, 3.471, 6.998], [-3.392, -1.157, 6.998], [-7.16, 1.157, 6.998], [-4.899, -3.471, 6.998], [-8.667, -1.157, 6.998]]}}, {"contact_thickness": "10 planes", "contact_strains": [0.0126, -0.016], "area_A2": 122.07, "weight": 0.5, "values": {"electron_barrier_eV": 0.802, "hole_barrier_eV": 1.069, "work_function_of_slab_underside_eV": 4.803, "vacuum_level_change_on_adding_sheet_eV": -0.391, "rigid_work_of_separation_J_per_m2": 4.093, "spacing_between_outer_planes_A": 1.881}, "largest_force_eV_per_A": 0.026, "structure_from_learned_potential": {"cell_A": [[-7.537, 4.628, 0.0], [-3.768, -13.884, 0.0], [0.0, 0.0, 29.808]], "symbols": ["Ge", "Ge", "Se", "Se", "Ge", "Ge", "Se", "Se", "Ge", "Ge", "Se", "Se", "Ge", "Ge", "Se", "Se", "Ge", "Ge", "Se", "Se", "Ge", "Ge", "Se", "Se", "Ge", "Ge", "Se", "Se", "Re", "Re", "Re", "Re", "Re", "Re", "Re", "Re", "Re", "Re", "Re", "Re", "Re", "Re", "Re", "Re", "Re", "Re", "Re", "Re", "Re", "Re", "Re", "Re", "Re", "Re", "Re", "Re", "Re", "Re", "Re", "Re", "Re", "Re", "Re", "Re", "Re", "Re", "Re", "Re", "Re", "Re", "Re", "Re", "Re", "Re", "Re", "Re", "Re", "Re", "Re", "Re", "Re", "Re", "Re", "Re", "Re", "Re", "Re", "Re", "Re", "Re", "Re", "Re", "Re", "Re", "Re", "Re", "Re", "Re", "Re", "Re", "Re", "Re", "Re", "Re", "Re", "Re", "Re", "Re", "Re", "Re", "Re", "Re", "Re", "Re", "Re", "Re", "Re", "Re", "Re", "Re", "Re", "Re", "Re", "Re", "Re", "Re", "Re", "Re"], "positions_A": [[-15.978, -17.937, 19.059], [-14.148, -15.728, 21.673], [-16.293, -17.313, 21.47], [-13.939, -15.738, 18.81], [-16.113, -12.523, 18.612], [-14.506, -11.859, 22.808], [-16.364, -13.479, 22.787], [-14.888, -11.054, 20.444], [-15.324, -8.821, 19.186], [-14.583, -5.894, 21.644], [-16.155, -7.882, 21.436], [-15.18, -5.287, 19.048], [-10.891, -17.321, 19.452], [-10.46, -16.443, 21.826], [-12.646, -17.436, 22.562], [-10.868, -14.344, 18.818], [-13.448, -12.645, 19.366], [-10.782, -11.24, 21.458], [-12.444, -13.191, 21.634], [-11.025, -11.145, 18.807], [-13.046, -7.998, 18.664], [-10.561, -5.904, 21.701], [-12.61, -7.252, 21.035], [-10.048, -5.248, 19.007], [-9.604, -8.412, 19.018], [-6.883, -6.374, 21.427], [-9.089, -7.886, 21.421], [-6.525, -6.052, 18.718], [-3.723, 2.282, 17.235], [-0.004, 0.037, 17.311], [-5.294, -0.019, 17.172], [-1.526, -2.28, 17.136], [-6.75, -2.32, 17.185], [-3.064, -4.586, 17.303], [-8.231, -4.641, 17.316], [-4.557, -6.898, 17.272], [-9.819, -6.895, 17.136], [-6.07, -9.304, 17.188], [-4.895, -11.549, 16.401], [-8.676, -9.253, 16.386], [-2.65, -0.048, 16.393], [-6.376, 2.298, 16.432], [-4.139, -2.278, 16.381], [-7.938, 0.011, 16.406], [-5.652, -4.644, 16.365], [-1.884, -6.945, 16.44], [-7.193, -6.976, 16.405], [-3.4, -9.229, 16.413], [-6.783, -10.413, 14.854], [-10.551, -8.099, 14.854], [-4.522, 1.157, 14.854], [-0.754, -1.157, 14.854], [-6.029, -1.157, 14.854], [-2.261, -3.471, 14.854], [-7.537, -3.471, 14.854], [-3.768, -5.785, 14.854], [-9.044, -5.785, 14.854], [-5.276, -8.099, 14.854], [-4.145, -10.413, 14.068], [-7.913, -8.099, 14.068], [-1.884, 1.157, 14.068], [-5.652, 3.471, 14.068], [-3.392, -1.157, 14.068], [-7.16, 1.157, 14.068], [-4.899, -3.471, 14.068], [-8.667, -1.157, 14.068], [-6.406, -5.785, 14.068], [-2.638, -8.099, 14.068], [-6.029, -9.256, 12.447], [-9.798, -6.942, 12.447], [-3.768, 2.314, 12.447], [0.0, 0.0, 12.447], [-5.276, 0.0, 12.447], [-1.507, -2.314, 12.447], [-6.783, -2.314, 12.447], [-3.015, -4.628, 12.447], [-8.29, -4.628, 12.447], [-4.522, -6.942, 12.447], [-3.392, -9.256, 11.667], [-7.16, -6.942, 11.667], [-4.899, -11.57, 11.667], [-8.667, -9.256, 11.667], [-2.638, 0.0, 11.667], [-6.406, 2.314, 11.667], [-4.145, -2.314, 11.667], [-7.913, 0.0, 11.667], [-5.652, -4.628, 11.667], [-1.884, -6.942, 11.667], [-5.276, -8.099, 10.046], [-9.044, -5.785, 10.046], [-6.783, -10.413, 10.046], [-10.551, -8.099, 10.046], [-4.522, 1.157, 10.046], [-0.754, -1.157, 10.046], [-6.029, -1.157, 10.046], [-2.261, -3.471, 10.046], [-7.537, -3.471, 10.046], [-3.768, -5.785, 10.046], [-2.638, -8.099, 9.23], [-6.406, -5.785, 9.23], [-4.145, -10.413, 9.23], [-7.913, -8.099, 9.23], [-1.884, 1.157, 9.23], [-5.652, 3.471, 9.23], [-3.392, -1.157, 9.23], [-7.16, 1.157, 9.23], [-4.899, -3.471, 9.23], [-8.667, -1.157, 9.23], [-4.522, -6.942, 7.647], [-8.29, -4.628, 7.647], [-6.029, -9.256, 7.647], [-9.798, -6.942, 7.647], [-3.768, 2.314, 7.647], [0.0, 0.0, 7.647], [-5.276, 0.0, 7.647], [-1.507, -2.314, 7.647], [-6.783, -2.314, 7.647], [-3.015, -4.628, 7.647], [-1.884, -6.942, 7.0], [-5.652, -4.628, 7.0], [-3.392, -9.256, 7.0], [-7.16, -6.942, 7.0], [-4.899, -11.57, 7.0], [-8.667, -9.256, 7.0], [-2.638, 0.0, 7.0], [-6.406, 2.314, 7.0], [-4.145, -2.314, 7.0], [-7.914, 0.0, 7.0]]}, "structure_after_dft": {"cell_A": [[-7.537, 4.628, 0.0], [-3.768, -13.884, 0.0], [0.0, 0.0, 29.808]], "symbols": ["Ge", "Ge", "Se", "Se", "Ge", "Ge", "Se", "Se", "Ge", "Ge", "Se", "Se", "Ge", "Ge", "Se", "Se", "Ge", "Ge", "Se", "Se", "Ge", "Ge", "Se", "Se", "Ge", "Ge", "Se", "Se", "Re", "Re", "Re", "Re", "Re", "Re", "Re", "Re", "Re", "Re", "Re", "Re", "Re", "Re", "Re", "Re", "Re", "Re", "Re", "Re", "Re", "Re", "Re", "Re", "Re", "Re", "Re", "Re", "Re", "Re", "Re", "Re", "Re", "Re", "Re", "Re", "Re", "Re", "Re", "Re", "Re", "Re", "Re", "Re", "Re", "Re", "Re", "Re", "Re", "Re", "Re", "Re", "Re", "Re", "Re", "Re", "Re", "Re", "Re", "Re", "Re", "Re", "Re", "Re", "Re", "Re", "Re", "Re", "Re", "Re", "Re", "Re", "Re", "Re", "Re", "Re", "Re", "Re", "Re", "Re", "Re", "Re", "Re", "Re", "Re", "Re", "Re", "Re", "Re", "Re", "Re", "Re", "Re", "Re", "Re", "Re", "Re", "Re", "Re", "Re"], "positions_A": [[-15.909, -17.97, 19.061], [-14.429, -15.678, 21.622], [-16.467, -17.288, 21.455], [-13.952, -15.708, 18.831], [-16.26, -12.704, 18.68], [-14.698, -12.163, 22.762], [-16.848, -13.699, 22.671], [-15.378, -11.011, 20.673], [-15.32, -8.747, 19.18], [-14.698, -5.886, 21.653], [-16.351, -7.812, 21.429], [-15.141, -5.301, 19.05], [-11.159, -17.169, 19.414], [-10.802, -16.374, 21.855], [-12.956, -17.286, 22.648], [-10.891, -14.324, 18.763], [-13.716, -12.313, 19.354], [-10.941, -11.14, 21.403], [-12.689, -13.201, 21.448], [-10.944, -11.163, 18.768], [-13.024, -8.063, 18.678], [-10.636, -6.094, 21.657], [-12.775, -7.356, 21.079], [-9.992, -5.321, 19.109], [-9.572, -8.421, 19.007], [-6.85, -6.169, 21.355], [-9.386, -8.206, 21.403], [-6.466, -5.97, 18.67], [-3.725, 2.286, 17.211], [-0.002, 0.048, 17.279], [-5.273, -0.014, 17.161], [-1.516, -2.274, 17.184], [-6.743, -2.334, 17.154], [-3.074, -4.574, 17.269], [-8.244, -4.632, 17.284], [-4.546, -6.923, 17.224], [-9.825, -6.891, 17.136], [-6.037, -9.282, 17.174], [-4.924, -11.544, 16.383], [-8.664, -9.253, 16.381], [-2.637, -0.082, 16.396], [-6.375, 2.308, 16.39], [-4.161, -2.288, 16.392], [-7.951, 0.013, 16.392], [-5.667, -4.67, 16.36], [-1.885, -6.948, 16.405], [-7.193, -6.978, 16.379], [-3.4, -9.244, 16.384], [-6.783, -10.413, 14.853], [-10.551, -8.099, 14.853], [-4.522, 1.157, 14.853], [-0.754, -1.157, 14.853], [-6.029, -1.157, 14.853], [-2.261, -3.471, 14.853], [-7.537, -3.471, 14.853], [-3.768, -5.785, 14.853], [-9.044, -5.785, 14.853], [-5.276, -8.099, 14.853], [-4.145, -10.413, 14.052], [-7.913, -8.099, 14.052], [-1.884, 1.157, 14.052], [-5.652, 3.471, 14.052], [-3.392, -1.157, 14.052], [-7.16, 1.157, 14.052], [-4.899, -3.471, 14.052], [-8.667, -1.157, 14.052], [-6.406, -5.785, 14.052], [-2.638, -8.099, 14.052], [-6.029, -9.256, 12.458], [-9.798, -6.942, 12.458], [-3.768, 2.314, 12.458], [0.0, 0.0, 12.458], [-5.276, 0.0, 12.458], [-1.507, -2.314, 12.458], [-6.783, -2.314, 12.458], [-3.015, -4.628, 12.458], [-8.29, -4.628, 12.458], [-4.522, -6.942, 12.458], [-3.392, -9.256, 11.664], [-7.16, -6.942, 11.664], [-4.899, -11.57, 11.664], [-8.667, -9.256, 11.664], [-2.638, 0.0, 11.664], [-6.406, 2.314, 11.664], [-4.145, -2.314, 11.664], [-7.913, 0.0, 11.664], [-5.652, -4.628, 11.664], [-1.884, -6.942, 11.664], [-5.276, -8.099, 10.048], [-9.044, -5.785, 10.048], [-6.783, -10.413, 10.048], [-10.551, -8.099, 10.048], [-4.522, 1.157, 10.048], [-0.754, -1.157, 10.048], [-6.029, -1.157, 10.048], [-2.261, -3.471, 10.048], [-7.537, -3.471, 10.048], [-3.768, -5.785, 10.048], [-2.638, -8.099, 9.268], [-6.406, -5.785, 9.268], [-4.145, -10.413, 9.268], [-7.913, -8.099, 9.268], [-1.884, 1.157, 9.268], [-5.652, 3.471, 9.268], [-3.392, -1.157, 9.268], [-7.16, 1.157, 9.268], [-4.899, -3.471, 9.268], [-8.667, -1.157, 9.268], [-4.522, -6.942, 7.684], [-8.29, -4.628, 7.684], [-6.029, -9.256, 7.684], [-9.798, -6.942, 7.684], [-3.768, 2.314, 7.684], [0.0, 0.0, 7.684], [-5.276, 0.0, 7.684], [-1.507, -2.314, 7.684], [-6.783, -2.314, 7.684], [-3.015, -4.628, 7.684], [-1.884, -6.942, 7.006], [-5.652, -4.628, 7.006], [-3.392, -9.256, 7.006], [-7.16, -6.942, 7.006], [-4.899, -11.57, 7.006], [-8.667, -9.256, 7.006], [-2.638, 0.0, 7.006], [-6.406, 2.314, 7.006], [-4.145, -2.314, 7.006], [-7.914, 0.0, 7.006]]}}], "notes_on_the_results": {"notes": ["in the first cell, the atoms of the sheet's lowest plane lie from 1.38 to 2.58 Å over the contact's top plane, and the barriers are means over places that differ by up to 0.49 eV", "in the second cell, the atoms of the sheet's lowest plane lie from 1.46 to 3.47 Å over the contact's top plane, and the barriers are means over places that differ by up to 0.64 eV", "a bond in the sheet has changed by over 10%, so the barriers only say where the free sheet's edges would lie"]}, "run_times": ["starting structure from the learned potential PET-MAD, 2 runs (108 to 128 atoms): 183 to 208 s each on 16 vCPUs (AMD EPYC).", "r²SCAN+rVV10 relaxation in our DFT code, 2 runs (108 to 128 atoms): 1,015 to 1,564 s each on 60 vCPUs (AMD EPYC, Intel Xeon).", "r²SCAN+rVV10 single point in our DFT code, 2 runs (108 to 128 atoms): 207 to 215 s each on 60 vCPUs (Intel Xeon).", "r²SCAN+rVV10 single points on the whole and its two parts in our DFT code, 2 runs (108 to 128 atoms): 210 to 346 s each on 60 vCPUs (AMD EPYC, Intel Xeon)."]}